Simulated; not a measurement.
{"formula": "NiCu2Al6", "space_group": "Immm", "property": "relaxed structure and formation energy", "method": {"name": "r²SCAN", "program": "dft", "known_error": "On alloys and other crystals with few anions or none in our tests, it missed measured formation enthalpies by 0.05 eV per atom and volumes by 1.5% on average. Its competing phases and elements may have used any of our builds. Put on one zero, their energies agreed within 0.13 meV per atom in nine of ten, but about one magnetic run in fifty ended in another state."}, "notes": ["A learned potential took the relaxation's first steps, and DFT finished it. No distortion of lower symmetry was looked for, except any that an order of spins or orbitals brings, so the crystal may be unstable against one.", "The hull is built from a list of measured and predicted phases of these elements, in the same method. Most of those were relaxed by a learned potential and then loosely by DFT, which in a few left the potential's cell as it was.", "In our tests the cohesive energies of 22 transition metals missed by 0.4 eV per atom on average, and a compound carries its elements' errors in proportion.", "The states at the Fermi level are averaged over about 0.1 eV.", "A label such as Al1 counts that element's sites, in the structure's order.", "The formation energy is relative to ferromagnetic fcc Ni, fcc Cu and fcc Al.", "Our list of phases has no other structure of this formula, so none was compared."], "values": {"formation_energy_eV_per_atom": -0.301, "energy_above_hull_meV_per_atom": 23, "cohesive_energy_eV_per_atom": 4.08, "band_gap_eV": 0.0, "states_at_fermi_level_per_eV_per_atom": 0.33, "unenhanced_sommerfeld_coefficient_mJ_per_K2_per_mol_of_atoms": 0.77, "density_g_per_cm3": 4.14, "volume_Å3_per_atom": 15.48, "magnetic_order": "none", "dimensions_of_bonding": 3, "is_polar": false, "nearest_neighbours_Å": {"Ni–Al": 2.42, "Cu–Al": 2.48}, "neighbours": {"Ni": "8 Al (4 at 2.42 and 4 at 2.44 Å) [cube]", "Cu": "8 Al (4 at 2.48, 2 at 2.49 and 2 at 2.50 Å) [cube]", "Al1": "2 Ni at 2.44 Å, 2 Cu at 2.50 Å and 6 Al (1 at 2.76, 4 at 2.82 and 1 at 2.95 Å)", "Al2": "1 Ni at 2.42 Å, 3 Cu (2 at 2.48 and 1 at 2.49 Å) and 6 Al at 2.81 to 2.91 Å"}, "lowest_mixture_of_other_formulas": [{"formula": "NiCuAl3", "space_group": "P3m1", "share_of_atoms": 0.556, "formation_energy_eV_per_atom": -0.457, "structure_is_from": "our own calculations"}, {"formula": "CuAl2", "space_group": "Fm-3m", "share_of_atoms": 0.333, "formation_energy_eV_per_atom": -0.211, "structure_is_from": "the Materials Project"}, {"formula": "Al", "share_of_atoms": 0.111}], "energy_above_that_mixture_meV_per_atom": 23}, "structure": {"cell": {"a": 4.034, "b": 5.711, "c": 12.096}, "sites": [["Ni", "2a", 0, 0, 0], ["Cu", "4i", 0, 0, 0.3332], ["Al", "4h", 0, 0.2584, 0.5], ["Al", "8l", 0, 0.246, 0.1632]], "relaxed_in": "r²SCAN", "before_relaxation": {"source": "a calculated one from the Alexandria database", "space_group": "Immm", "cell": {"a": 4.061, "b": 5.781, "c": 12.155}, "sites": [["Ni", "2a", 0, 0, 0], ["Cu", "4i", 0, 0, 0.3335], ["Al", "4h", 0, 0.2591, 0.5], ["Al", "8l", 0, 0.2461, 0.1636]]}}, "notes_on_the_results": {"notes": ["The relaxed crystal is itself among the listed phases, one from Alexandria.", "No lower state came from starting with parallel spins."]}, "run_times": {"relaxation_and_ground_state": ["The learned potential PET-OMat, first guess at the structure, which DFT may not use (9 atoms): 11 s on 4 vCPUs (AMD EPYC).", "r²SCAN single point, 5 runs (9 atoms): from 9 s (240 k-points, light settings) to 17 s (576 k-points) on 4 vCPUs (AMD EPYC), summing to 65 s.", "r²SCAN relaxation (9 atoms, 243 k-points, 4 steps): 7 s on 16 vCPUs (AMD EPYC).", "r²SCAN single point with band energies (9 atoms, 320 k-points, bands at 249 k-points): 10 s on 16 vCPUs (AMD EPYC).", "Together these used 9.6 vCPU-minutes."]}}